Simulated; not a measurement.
{"fragment": "Al(CH3CH(CH2)CH3)2(CH3)", "formula": "AlC9H21", "abbreviations": {"CH3CH(CH2)CH3": "isobutyl, C4H9"}, "face": "D0₂₃-ZrAl₃(110)", "about": "Part of a network of reactions for the thermal atomic layer deposition of ZrAl3 on itself. The slab was cut from the crystal at rev-vdW-DF2's lattice (a = 4.007, c = 17.296 Å), and is 8.6 Å thick, with its lowest 57% of atoms held and Al outermost. In rev-vdW-DF2 it had the lowest surface energy of 26 endings of 5 low-index faces that aren't polar, each in its smallest cell, at chemical potentials midway between those of the film's equilibria with its two neighbouring solids. In rev-vdW-DF2's tests of this slab with Cl, CO and an adatom, a finer k-mesh than the energies' moved an energy of adsorption by up to 0.03 eV (1.9%), a wider cell (where the site was the same) by 0.01 eV (0.7%), and more held layers by 0.05 eV (3.6%), where the percentages are of those energies' mean size. The film is taken to be this form of the crystal, though it may grow in another, or be amorphous.", "method": "Plane-wave PAW DFT. rev-vdW-DF2 made the structures and vibrations, from starts that learned potentials proposed, and r²SCAN+rVV10, optB88-vdW and RPBE are single points on those structures. optB88-vdW is close kin to rev-vdW-DF2, so their agreement shows little, and RPBE has no dispersion, so it binds large fragments too weakly. A star marks what is adsorbed. Each fragment is alone in its cell on a clean face, where a film that grows is crowded and rough. Energies are electronic, with no zero-point energy unless they say so. The slab is Al110Zr30, with its lowest 80 atoms held, in a cell of 2.45 nm² by 27.5 Å, with a dipole correction. Its k-mesh is 2×2 shifted for structures and 2×2 shifted for energies, which are extrapolated from a Gaussian smearing of 0.2 eV. Each energy had a search for lower electronic states. rev-vdW-DF2's also tested for a magnet, and the other methods have spin only where it found one. Free molecules and solids were relaxed in rev-vdW-DF2 too, in cells and meshes of their own, and each method has one cutoff for them and the slab. Atoms count as bonded within 1.22 times the sum of their covalent radii plus 0.1 Å, and hollows of different stacking aren't told apart. Wavenumbers are with the slab held still, so by the reduced mass the stretch of a bond to one of its atoms is too low, by up to about half where that atom is much the lighter.", "search": "The learned potential PET-MAD relaxed 112 starts, which were made by docking it at random sites. It then tried 96 changes to the lowest. Another learned potential relaxed 144 more starts. DFT relaxed 4 of the proposed structures.", "known_errors": ["Against 9 binding energies of H, O and small molecules on Ru, Rh and Ir, derived from measurements, the mean absolute error was 0.33 eV (29% of the mean size) in rev-vdW-DF2, 0.49 (43%) in r²SCAN+rVV10, 0.33 (29%) in optB88-vdW and 0.29 (25%) in RPBE. In rev-vdW-DF2, all of them were too strong. RPBE's error is mostly that of NH₃ and two alkanes, which it binds too weakly or not at all. In rev-vdW-DF2, 7 differences between them of over 0.2 eV (0.61 on average) were 25% off, and 100% had the right sign. So rev-vdW-DF2 missed our pass mark (0.2 eV and 25%, with differences under 50% off and 85% right in sign). Trends between faces are barely tested. No measured case had a halogen, a precursor or a large ligand, or was on Mo or a compound.", "In all 26 whole reactions that were checked against tabulated enthalpies (of metal halides, carbonyls and RuO₄), all four methods put the way from the gaseous precursor to the film too far uphill, by a mean 1.6 to 1.9 eV a molecule (47% to 57% of the mean size). Their spread doesn't show this error, and how it's shared among the steps is unknown.", "A random 75 early fragments were searched again, about three times as hard and from another seed. In rev-vdW-DF2 that found a state over 0.1 eV lower (3% of a mean formation energy) in 6 of them, by at most 0.8 eV. The larger ones among them had had about 50 to 65 starts on PET-MAD, where later ones have 112."], "first_starts_that_became_something_else_on_PET-MAD": {"Al(CH3CH(CH2)CH3)(CH3)* + CH3CH(CH2)CH3*": 14, "Al(CH3CH(CH2)CH3)2* + CH3*": 2, "Al(CH3CH(CH2)CH3)* + CH3CH(CH2)CH3* + CH3*": 1}, "adsorption_energy_eV": {"reaction": "Al(CH3CH(CH2)CH3)2(CH3)(g) → Al(CH3CH(CH2)CH3)2(CH3)*", "rev-vdW-DF2": -1.45, "r²SCAN+rVV10": -1.62, "optB88-vdW": -1.46, "RPBE": 0.01, "range": "1.63 eV, 144% of their mean size (0.17 eV without RPBE)", "signs": "too near zero to tell"}, "formation_energy_eV": {"reaction": "Al(solid) + 9 CH4(g) → Al(CH3CH(CH2)CH3)2(CH3)* + 7.5 H2(g)", "rev-vdW-DF2": 4.44, "r²SCAN+rVV10": 4.96, "optB88-vdW": 4.22, "RPBE": 7.14, "range": "2.92 eV, 56% of their mean size (0.74 eV without RPBE)", "signs": "agree"}, "desorption": {"about": "Whole, by detailed balance with an ideal gas, assuming that every collision sticks with no barrier, on 15 sites a nm². It may react sooner. The adsorbate's atoms vibrate harmonically on a rigid slab, with imaginary modes and those under 50 cm⁻¹ raised to that, which understates the entropy of what is loosely bound.", "°C": [200, 300, 400], "rev-vdW-DF2_zero_point_change_on_adsorbing_eV": 0.01, "free_energy_of_adsorption_at_10_Pa_eV": {"rev-vdW-DF2": [0.11, 0.43, 0.75], "r²SCAN+rVV10": [-0.07, 0.25, 0.57], "optB88-vdW": [0.1, 0.42, 0.73]}, "log10_rate_constant_per_s": {"rev-vdW-DF2": [5.0, 7.5, 9.3], "r²SCAN+rVV10": [3.1, 6.0, 8.0], "optB88-vdW": [4.9, 7.4, 9.2], "range": [1.9, 1.5, 1.3]}, "unbound_at_this_structure_or_too_weakly_bound_for_a_rate_in": ["RPBE"]}, "in_rev-vdW-DF2": {"bonded": "Al to 2 Al and 1 Zr; C to 1 Al (×2)", "bonds_to_the_slab_Å": {"Al1–Al(s)": [2.63, 2.64], "Al1–Zr(s)": [3.06], "C15–Al(s)": [2.33], "C28–Al(s)": [2.16]}, "own_bonds_Å": {"Al1–C2": 2.0, "C2–C5": 1.53, "C5–C7": 1.53, "C5–C11": 1.53, "Al1–C15": 2.16, "C15–C18": 1.54, "C18–C20": 1.53, "C18–C24": 1.53, "Al1–C28": 2.26}, "bader_charge_e": -1.02, "bader_charges_e": {"Al1": 1.41, "C2": -0.64, "C5": 0.08, "C7": 0.02, "C11": 0.02, "C15": -0.8, "C18": 0.09, "C20": 0.03, "C24": 0.01, "C28": -0.88}, "work_function_eV": {"clean": 4.21, "with_it": 3.92}, "d_band_centre_of_the_bonded_atoms_when_clean_eV": 1.24, "largest_move_of_a_slab_atom_Å": 0.15, "wavenumbers_cm-1": "31 43 52 62 79 85 89 98 125 154 172 187 191 212 229 240 244 258 272 274 305 359 376 381 387 394 427 508 523 561 617 634 650 804 809 889 901 930 934 940 945 990 992 1052 1055 1136 1147 1164 1170 1179 1193 1197 1259 1276 1288 1305 1344 1344 1351 1362 1371 1380 1386 1392 1429 1430 1434 1436 1445 1447 1451 1452 2640 2730 2867 2878 2884 2908 2917 2920 2921 2924 2926 2961 2982 2985 2988 2990 2991 2997 3002 3008 3019", "structure_Å": "Al1 0.00 0.00 1.57; C2 0.84 1.18 2.95; H3 0.22 2.10 2.91; H4 0.64 0.74 3.94; C5 2.31 1.59 2.87; H6 2.52 1.95 1.83; C7 3.27 0.43 3.14; H8 3.08 0.00 4.14; H9 4.32 0.76 3.10; H10 3.14 -0.38 2.40; C11 2.63 2.79 3.77; H12 3.68 3.10 3.65; H13 1.99 3.65 3.53; H14 2.47 2.53 4.83; C15 -2.03 -0.02 2.31; H16 -3.03 0.02 1.81; H17 -1.90 1.05 2.56; C18 -2.29 -0.85 3.58; H19 -1.35 -0.95 4.15; C20 -3.28 -0.12 4.49; H21 -3.46 -0.68 5.42; H22 -4.25 0.01 3.98; H23 -2.91 0.88 4.77; C24 -2.81 -2.25 3.24; H25 -2.95 -2.85 4.15; H26 -3.78 -2.18 2.72; H27 -2.12 -2.79 2.57; C28 0.63 -2.06 2.25; H29 0.32 -3.12 2.25; H30 0.10 -1.66 3.13; H31 1.70 -2.03 2.47; Zr(s) 0.22 0.40 -1.45; Al(s) -2.07 -0.65 0.06; Al(s) 0.36 -2.15 0.10"}, "doubts": ["Some of these results are doubtful; see the notes after them."], "notes_on_the_results": {"doubts": ["In DFT 2 of its 4 starts didn't stay whole, and the lowest of those became Al(CH3CH(CH2)CH3)* + CH3CH(CH2)CH3* + CH3*, so this minimum may be a high and short-lived one, whose energy is no guide to how strongly the face binds it."]}, "run_times": ["a search for a fragment's poses with the learned potential PET-MAD (171 atoms): 2,231 s on 16 vCPUs (AMD EPYC).", "relaxations with a learned potential, and not DFT (171 atoms): 41 s on one shared H100.", "rev-vdW-DF2 relaxation of a slab, 5 runs (140 to 171 atoms): 65 to 1,603 s each on 16 vCPUs (AMD EPYC, Intel Xeon).", "rev-vdW-DF2 single point on a slab, with a search for lower electronic states, 3 runs (140 to 171 atoms): 54 to 1,361 s each on 16 vCPUs (AMD EPYC, Intel Xeon).", "r²SCAN+rVV10 single point on a slab, with a search for lower electronic states, 2 runs (140 to 171 atoms): 240 to 318 s each on 16 vCPUs (AMD EPYC, Intel Xeon).", "optB88-vdW single point on a slab, with a search for lower electronic states, 2 runs (140 to 171 atoms): 68 to 87 s each on 16 vCPUs (AMD EPYC, Intel Xeon).", "RPBE single point on a slab, with a search for lower electronic states, 2 runs (140 to 171 atoms): 33 to 155 s each on 16 vCPUs (AMD EPYC, Intel Xeon).", "rev-vdW-DF2 force constants of an adsorbate by finite differences in the DFT code, 6 runs (171 atoms): 856 to 2,319 s each on 16 vCPUs (AMD EPYC, Intel Xeon)."]}